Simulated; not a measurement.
{"formula": "Ca3RhBi3", "space_group": "C2/m", "property": "relaxed structure and formation energy", "method": {"name": "r²SCAN+rVV10", "program": "dft"}, "notes": ["A learned potential took the relaxation's first steps, and DFT finished it. No distortion of lower symmetry was looked for, except any that an order of spins or orbitals brings, so the crystal may be unstable against one.", "The values with spin–orbit coupling rest on a further run, with no atom moved. All the others leave it out. In our tests on four compounds of Pb, formation energies lay 0.12 eV per atom below measured enthalpies on average without the coupling, and 0.03 below with it.", "The hull is built from a list of measured and predicted phases of these elements, in the same method. Most of those were relaxed by a learned potential and then loosely by DFT, which in a few left the potential's cell as it was.", "In our tests the cohesive energies of 22 transition metals missed by 0.4 eV per atom on average, and a compound carries its elements' errors in proportion.", "Without spin–orbit coupling, which lowers free atoms of Tl, Pb, Bi and Po, the cohesive energy is too high.", "The states at the Fermi level are averaged over about 0.1 eV.", "A label such as Ca1 counts that element's sites, in the structure's order.", "The formation energy is relative to fcc Ca, fcc Rh and rhombohedral Bi.", "Our list of phases has no other structure of this formula, so none was compared."], "values": {"formation_energy_eV_per_atom": -0.754, "energy_above_hull_meV_per_atom": 88, "cohesive_energy_eV_per_atom": 3.63, "band_gap_eV": 0.0, "states_at_fermi_level_per_eV_per_atom": 0.53, "unenhanced_sommerfeld_coefficient_mJ_per_K2_per_mol_of_atoms": 1.25, "density_g_per_cm3": 7.2, "volume_Å3_per_atom": 27.99, "magnetic_order": "none", "formation_energy_with_spin_orbit_eV_per_atom": -0.732, "band_gap_with_spin_orbit_eV": 0.0, "states_at_fermi_level_with_spin_orbit_per_eV_per_atom": 0.56, "dimensions_of_bonding": 3, "is_polar": false, "nearest_neighbours_Å": {"Rh–Bi": 2.67, "Ca–Bi": 3.15}, "neighbours": {"Ca1": "7 Bi at 3.20 to 3.54 Å, 4 Rh (2 at 3.31, 1 at 3.45 and 1 at 3.60 Å) and 1 Ca at 3.77 Å", "Ca2": "7 Bi at 3.15 to 3.54 Å and 4 Ca (1 at 3.41, 1 at 3.80 and 2 at 4.14 Å)", "Ca3": "6 Bi at 3.28 to 3.39 Å, 2 Rh at 3.34 Å and 6 Ca at 3.80 to 4.15 Å", "Rh": "4 Bi (2 at 2.67, 1 at 2.74 and 1 at 2.82 Å) and 6 Ca at 3.31 to 3.60 Å", "Bi1": "7 Ca at 3.15 to 3.54 Å and 1 Bi at 3.22 Å", "Bi2": "3 Rh (2 at 2.67 and 1 at 2.82 Å), 6 Ca at 3.27 to 3.54 Å and 1 Bi at 3.32 Å", "Bi3": "1 Rh at 2.74 Å, 7 Ca at 3.20 to 3.39 Å and 1 Bi at 3.22 Å"}, "shortest_distances_of_other_pairs_Å": {"Rh–Rh": 3.97}, "lowest_mixture_of_other_formulas": [{"formula": "Ca11Bi10", "space_group": "I4/mmm", "share_of_atoms": 0.5, "formation_energy_eV_per_atom": -0.98, "structure_is_from": "the Materials Project"}, {"formula": "Ca4Rh7Bi6", "space_group": "Im-3m", "share_of_atoms": 0.347, "formation_energy_eV_per_atom": -0.564, "structure_is_from": "Alexandria"}, {"formula": "Ca5Bi4", "space_group": "Cmce", "share_of_atoms": 0.153, "formation_energy_eV_per_atom": -1.022, "structure_is_from": "our own calculations"}], "energy_above_that_mixture_meV_per_atom": 88}, "structure": {"cell": {"a": 11.682, "b": 4.562, "c": 15.276, "beta": 105.69}, "sites": [["Ca", "4i", 0.039, 0, 0.3881], ["Ca", "4i", 0.0615, 0, 0.9107], ["Ca", "4i", 0.2586, 0, 0.2358], ["Rh", "4i", 0.2542, 0, 0.6072], ["Bi", "4i", 0.3356, 0, 0.9262], ["Bi", "4i", 0.3534, 0, 0.4584], ["Bi", "4i", 0.4482, 0, 0.7556]], "relaxed_in": "r²SCAN+rVV10", "before_relaxation": {"source": "a calculated one from the Alexandria database", "space_group": "C2/m", "cell": {"a": 11.804, "b": 4.604, "c": 15.485, "beta": 105.29}, "sites": [["Ca", "4i", 0.0389, 0, 0.3873], ["Ca", "4i", 0.06, 0, 0.9095], ["Ca", "4i", 0.2599, 0, 0.2361], ["Rh", "4i", 0.2523, 0, 0.6105], ["Bi", "4i", 0.3357, 0, 0.9288], ["Bi", "4i", 0.3516, 0, 0.4601], ["Bi", "4i", 0.447, 0, 0.7567]]}}, "notes_on_the_results": {"notes": ["No lower state came from starting with parallel or opposed spins."], "on_the_method": {"known_error": "On compounds with a large volume per atom in our tests, it missed measured formation enthalpies by 0.06 eV per atom and volumes by 1.7% on average. Its competing phases and elements may have used any of our builds. Put on one zero, their energies agreed within 0.13 meV per atom in nine of ten, but about one magnetic run in fifty ended in another state."}}, "run_times": {"relaxation_and_ground_state": ["The learned potential PET-MAD, first guess at the structure, which DFT may not use (14 atoms): 12 s on 4 vCPUs (Intel Xeon).", "r²SCAN+rVV10 single point (14 atoms, 30 k-points, spin-polarised): 30 s on 4 vCPUs (Intel Xeon).", "r²SCAN+rVV10 single point, 12 runs: from 5 s (14 atoms, 120 k-points, light settings) to 58 s (28 atoms, 60 k-points, spin-polarised, light settings) on 16 vCPUs, summing to 4.3 min.", "r²SCAN+rVV10 relaxation (14 atoms, 120 k-points, 7 steps): 40 s on 16 vCPUs (Intel Xeon).", "r²SCAN+rVV10 single point with band energies (14 atoms, 120 k-points, bands at 168 k-points): 58 s on 16 vCPUs (Intel Xeon).", "r²SCAN+rVV10 single point with density of states (14 atoms, 54 k-points, 432-point k-mesh for the density of states): 24 s on 16 vCPUs (Intel Xeon).", "r²SCAN+rVV10+SOC single point with density of states (14 atoms, 54 k-points, 432-point k-mesh for the density of states): 2.7 min on 16 vCPUs (Intel Xeon).", "Together these used 2.5 vCPU-hours."]}}